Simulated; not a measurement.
{"formula": "WNiPt", "space_group": "Imm2", "property": "orbital make-up of the electronic states", "method": {"name": "r²SCAN, with Löwdin's projections of the states", "program": "our DFT code", "known_error": "In our tests on 61 crystals, our DFT code and VASP agreed within 0.05 eV on a centre and 1 point on a share nine times in ten, but another choice of orbitals often changes a share by 10 to 60% of itself, and typically moves a centre by 0.1 eV, or by 0.3 for an early metal's d and 0.7 for a metal's p."}, "notes": ["Our DFT code projects the states on free atoms' orbitals, made orthogonal by Löwdin's method, and our own script averages over energy, so counts and shares are approximate.", "A shell's centre is the mean energy of the middle 80% of its filled states, over all its element's atoms, and its marks are the means around their 10% and 90% points. Its count includes its share of the bonds, so a formally empty shell has one too.", "Energies are from the Fermi level, and states are counted down to −12 eV, or −17 for W 5d. A shell may have gaps between its marks, so its centre is a mean and needn't be a level. Weight in a distant band can pull a mark far out, and the centre too.", "Densities of states are of both spins, and are converged to about 5%, except beside narrow peaks and in dips. Those at the Fermi level are averaged over about 0.1 eV, so beside a steep edge they take in its tail.", "The rest of the states lies in shells that aren't named, such as most elements' outer s, or in no orbital, as between the atoms. Most metals' empty p shells aren't projected on, so their neighbours' counts and shares take in part of that weight.", "These states are calculated without spin–orbit coupling, which would split Pt 5d and W 5d."], "values": {"filled_shells": {"W 5d": {"electrons_per_atom": 5.0, "centre_eV": -3.44, "lower_mark_eV": -6.4, "upper_mark_eV": -0.8}, "Ni 3d": {"electrons_per_atom": 8.8, "centre_eV": -2.06, "lower_mark_eV": -4.1, "upper_mark_eV": -0.9}, "Pt 5d": {"electrons_per_atom": 8.8, "centre_eV": -4.69, "lower_mark_eV": -6.6, "upper_mark_eV": -1.8}}, "states_at_the_fermi_level_per_eV_per_atom": 0.54, "mean_states_per_eV_per_atom_in_ranges_from_the_fermi_level": {"−1.5 to 0 eV": 1.04, "−0.3 to 0 eV": 0.54, "0 to 0.3 eV": 0.54, "0 to 1.5 eV": 0.66}, "shares_at_the_fermi_level_percent": {"W 5d": 45, "Ni 3d": 28, "Pt 5d": 16, "the rest": 10}, "states_at_the_fermi_level_per_eV_per_atom_of_its_element": {"W 5d": 0.73, "Ni 3d": 0.45, "Pt 5d": 0.26}}, "structure": {"cell": {"a": 2.724, "b": 3.771, "c": 8.023}, "sites": [["W", "2a", 0, 0, 0], ["Ni", "2a", 0, 0, 0.3423], ["Pt", "2a", 0, 0, 0.673]], "relaxed_in": "r²SCAN", "starting_structure": "a calculated one from the Alexandria database"}, "ground_state": {"method": "r²SCAN", "program": "our DFT code", "energy_above_hull_meV_per_atom": 8, "magnetic_order": "none"}, "notes_on_the_results": {"notes": ["Within 1.5 eV of the Fermi level the density of states, per eV and atom and averaged over about 0.1 eV, is highest (2.18) at −1.40 eV. Within 1.5 eV of the Fermi level it is lowest (0.50) at +0.40 eV."]}, "run_times": {"this_property": ["Our DFT code, r²SCAN single point with density of states (3 atoms, 14×14×14 k-mesh, 25×25×25 k-mesh for the density of states): 29 s on 16 vCPUs (AMD EPYC)."]}}